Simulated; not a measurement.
{"formula": "LiMg(NH3)2(BH4)3", "space_group": "P6_3/m", "property": "Pockels effect", "method": {"name": "the symmetry of the structure as r²SCAN relaxed it, within 0.03 Å", "program": "dft", "known_error": "It is exact for that structure, but the relaxation can lose a weak distortion, and can't find one that the starting structure's symmetry forbids."}, "notes": ["The remaining notes are on the crystal's structure and ground state.", "The gap in r²SCAN is typically 20 to 30% too narrow, by our tests."], "structure": {"cell": {"a": 7.778, "c": 7.845}, "sites": [["Li", "2b", 0, 0, 0], ["Mg", "2c", "1/3", "2/3", 0.25], ["B", "6h", 0.0567, 0.3061, 0.25], ["N", "4f", "1/3", "2/3", 0.5205], ["H", "6h", 0.0313, 0.4496, 0.25], ["H", "6h", 0.1247, 0.7674, 0.25], ["H", "12i", 0.0221, 0.7881, 0.6216], ["H", "12i", 0.227, 0.6921, 0.5698]], "relaxed_in": "r²SCAN", "starting_structure": "a calculated one from the Open Quantum Materials Database"}, "values": {"largest_r_pm_per_V": 0.0, "largest_n3r_pm_per_V": 0.0, "largest_n3r_over_the_permittivity_along_the_field_pm_per_V": 0.0}, "ground_state": {"method": "r²SCAN", "program": "dft", "energy_above_hull_meV_per_atom": 0, "magnetic_order": "none"}, "notes_on_the_results": {"notes": ["It is zero, since the crystal has an inversion centre.", "The remaining notes are on the crystal's structure and ground state.", "The crystal's relaxation began in space group P6_3 with 50 atoms in the primitive cell, and ended within 0.03 Å of the higher symmetry of space group P6_3/m."]}}